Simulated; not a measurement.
{"formula": "SiN2", "space_group": "Pa-3", "property": "point defect", "of": {"defect": "S on N's site"}, "method": {"name": "HSE06 supercell at one k-point, with the atoms held where r²SCAN left them after a search in PBEsol, and corrected for its size", "program": "VASP 6.6.1, with our DFT code for the band gap and the permittivities, and pydefect 0.10.1 for the correction", "known_error": "Twenty donors' levels were 0.13 eV from measured ones on average, but the eight deeper than 0.1 eV were 0.3 off and the worst 1.2."}, "notes": ["Charges from +1 to −1 were calculated, in a supercell of 108 atoms whose images lie 9.9 Å apart. There, at one mean-value k-point, away from Γ, VASP relaxed eight defect structures with PBEsol, and then, with r²SCAN, the best at each charge that the defect held. A relaxation stops, often at its first step in the second functional, once it is predicted to gain under 4 meV more in the first or 8 meV in the second, and that gain is counted. One that runs out of steps may have up to 50 meV left. The size correction (after Kumagai and Oba) uses a static permittivity of 10.7.", "Only the nearest neighbours are listed, so longer bonds may be left out.", "The remaining notes are on the crystal's structure and ground state.", "The gap in r²SCAN is typically 20 to 30% too narrow, by our tests."], "caution": "Some of these results are doubtful; see the notes after them.", "values": {"host_band_gap_eV": 6.73, "stable_charges": [1, -1], "further_charges_may_be_stable": true, "transition_levels": [{"charges": "+1/-1", "above_valence_band_eV": 4.33, "below_conduction_band_eV": 2.4}]}, "structure": {"cell": {"a": 4.44}, "sites": [["Si", "4a", 0, 0, 0], ["N", "8c", 0.4043, 0.4043, 0.4043]], "relaxed_in": "r²SCAN", "starting_structure": "a calculated one from the Open Quantum Materials Database"}, "ground_state": {"method": "r²SCAN", "program": "our DFT code", "energy_above_hull_meV_per_atom": 375, "magnetic_order": "none"}, "notes_on_the_results": {"notes": ["VASP then ran HSE06 on three of the defect's structures and on the perfect cell, with the atoms held. Those are the states that were stable in r²SCAN or might become so, and the hybrid hasn't tested any other charge. The valence-band top is the perfect cell's highest level, moved by r²SCAN's step from its k-point to the true top, and the gap of 6.7 eV is HSE06's by our DFT code.", "As the Fermi level rises through the gap, the defect's charge goes from +1 to −1. (+1/−1) lies 4.33 eV above the valence-band top and 2.40 eV below the conduction-band bottom. It takes more than one electron at once, but there the charge 0 lies 0.07 eV higher, so near that a negative U isn't shown.", "Counting from the valence-band top, the study from r²SCAN's energies, in the same gap, has (+1/0) at 4.37 eV; (0/−1) at 4.42 eV.", "At a charge of +1, it has 1 N at 1.60 Å, where N had 1 N at 1.47 Å. At a charge of −1, it has 3 Si at 1.99 Å and 1 N at 2.19 Å, where N had 1 N at 1.47 Å and 3 Si at 1.89 Å, and lies 0.3 Å off the site.", "HSE06 often makes so wide a gap too narrow, by a few tenths of an eV or, in the widest, by over 2 eV, so levels may lie further from one edge or both than is given, and one just inside the true gap may be missed."]}, "run_times": {"this_property": ["Our DFT code, r²SCAN single point (12 atoms, 5×5×5 k-mesh): 6 s on 4 vCPUs (AMD EPYC).", "Our DFT code, HSE06 single point with band energies (12 atoms, 54 k-points, bands at 4 k-points): 14 s on 16 vCPUs (AMD EPYC).", "Our DFT code, r²SCAN single point with band energies (12 atoms, 250 k-points, bands at 4 k-points): 3 s on 4 vCPUs (AMD EPYC).", "Our DFT code, r²SCAN DFPT Γ-point phonons, permittivity and Born charges with their ground state (12 atoms, 5×5×5 k-mesh, 5×5×5 k-mesh for the density and further k-points of its own for the field's response): 8 s on 16 vCPUs (AMD EPYC).", "pydefect, finite-size charge corrections, 9 runs: 2 to 4 s each on 4 vCPUs (AMD EPYC), summing to 25 s.", "Its runs, timed or not, include those on the perfect crystal, and the semilocal search for the defect's structures."]}}